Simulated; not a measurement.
{"series": "Si on Hf's site in monoclinic HfO2, at each charge, as a scatterer of heat", "what_changes": "the charge", "about": "These values are gathered from the members' own records, and the series may have further members that aren't given here. A pair of members is compared in the methods that have both. The methods disagree on it if two put it in opposite orders, each by more than any stated margin, and it's otherwise too close to tell if one is within that margin. Signs are counted likewise. A percentage is null where the mean size is within the margin. Agreement between methods doesn't show that they're right.", "quantities": [{"quantity": "the thermal resistivity that 1e20 defects per cm³ add at 300 K, in m K/kW", "methods_and_checks": ["Each value is from VASP's force constants in that method, our T-matrix for one defect, and phono3py's Boltzmann equation, with our own sum over the three lowest branches. HSE06 and PBEsol take part of their force constants from r²SCAN, so the three aren't independent. Scattering by free carriers is left out, and for dopants that give them the measured added resistivity is typically four times r²SCAN's. For other impurities r²SCAN's is typically off by a factor of 1.6, either way. Both missed our pass mark of 1.5. Defects nearly always lower the conductivity, so the tally of signs says little here."], "members": [{"member": "a charge of 0", "note": "It's rough in PBEsol, for a reason that its own record gives. In r²SCAN the guest has moved 0.5 Å off the site of the Hf that it replaces, so it isn't a plain substitution.", "r²SCAN": 25.9, "HSE06": 26.8, "PBEsol": 56.0}, {"member": "a charge of −2", "r²SCAN": 17.2, "HSE06": 16.7, "PBEsol": 15.9}], "agreement": {"all methods": {"on_each_member's_sign": {"agree": 2, "disagree": 0}, "on_each_pair's_order": {"agree": 1, "disagree": 0}}, "HSE06 against r²SCAN": {"on_each_member's_sign": {"agree": 2, "disagree": 0}, "on_each_pair's_order": {"agree": 1, "disagree": 0}, "mean_difference": 0.2, "mean_absolute_difference_as_percent_of_the_mean_size": 3.2, "mean_absolute_difference_in_changes_between_members_as_percent_of_their_mean_size": 16.1}, "PBEsol against r²SCAN": {"on_each_member's_sign": {"agree": 2, "disagree": 0}, "on_each_pair's_order": {"agree": 1, "disagree": 0}, "mean_difference": 14.4, "mean_absolute_difference_as_percent_of_the_mean_size": 72.9, "mean_absolute_difference_in_changes_between_members_as_percent_of_their_mean_size": 360.9}}}, {"quantity": "the fall in the conductivity, as a mean over directions, at 300 K with 1e20 defects per cm³, in per cent", "methods_and_checks": ["Each value is from VASP's force constants in that method, our T-matrix for one defect, and phono3py's Boltzmann equation, with our own sum over the three lowest branches. HSE06 and PBEsol take part of their force constants from r²SCAN, so the three aren't independent. Scattering by free carriers is left out, and for dopants that give them the measured added resistivity is typically four times r²SCAN's. For other impurities r²SCAN's is typically off by a factor of 1.6, either way. Both missed our pass mark of 1.5. Defects nearly always lower the conductivity, so the tally of signs says little here."], "members": [{"member": "a charge of 0", "note": "It's rough in PBEsol, for a reason that its own record gives. In r²SCAN the guest has moved 0.5 Å off the site of the Hf that it replaces, so it isn't a plain substitution.", "r²SCAN": 25.3, "HSE06": 25.9, "PBEsol": 42.5}, {"member": "a charge of −2", "r²SCAN": 18.4, "HSE06": 17.9, "PBEsol": 17.4}], "agreement": {"margin": 1.0, "all methods": {"on_each_member's_sign": {"agree": 2, "disagree": 0}, "on_each_pair's_order": {"agree": 1, "disagree": 0}}, "HSE06 against r²SCAN": {"on_each_member's_sign": {"agree": 2, "disagree": 0}, "on_each_pair's_order": {"agree": 1, "disagree": 0}, "mean_difference": 0.05, "mean_absolute_difference_as_percent_of_the_mean_size": 2.5, "mean_absolute_difference_in_changes_between_members_as_percent_of_their_mean_size": 15.9}, "PBEsol against r²SCAN": {"on_each_member's_sign": {"agree": 2, "disagree": 0}, "on_each_pair's_order": {"agree": 1, "disagree": 0}, "mean_difference": 8.1, "mean_absolute_difference_as_percent_of_the_mean_size": 41.6, "mean_absolute_difference_in_changes_between_members_as_percent_of_their_mean_size": 263.8}}}, {"quantity": "the guest's mean stiffness against being moved alone, as a change in per cent from that of the atom that it replaces", "methods_and_checks": ["Each value is from VASP's force constants in that method, our T-matrix for one defect, and phono3py's Boltzmann equation, with our own sum over the three lowest branches. HSE06 and PBEsol take part of their force constants from r²SCAN, so the three aren't independent. Scattering by free carriers is left out, and for dopants that give them the measured added resistivity is typically four times r²SCAN's. For other impurities r²SCAN's is typically off by a factor of 1.6, either way. Both missed our pass mark of 1.5."], "members": [{"member": "a charge of 0", "note": "It's rough in PBEsol, for a reason that its own record gives. In r²SCAN the guest has moved 0.5 Å off the site of the Hf that it replaces, so it isn't a plain substitution.", "r²SCAN": 35.0, "HSE06": 37.0, "PBEsol": 16.0}, {"member": "a charge of −2", "r²SCAN": -30.0, "HSE06": -31.0, "PBEsol": -37.0}], "agreement": {"margin": 2.0, "all methods": {"on_each_member's_sign": {"agree": 2, "disagree": 0}, "on_each_pair's_order": {"agree": 1, "disagree": 0}}, "HSE06 against r²SCAN": {"on_each_member's_sign": {"agree": 2, "disagree": 0}, "on_each_pair's_order": {"agree": 1, "disagree": 0}, "mean_difference": 0.5, "mean_absolute_difference_as_percent_of_the_mean_size": 4.6, "mean_absolute_difference_in_changes_between_members_as_percent_of_their_mean_size": 4.6}, "PBEsol against r²SCAN": {"on_each_member's_sign": {"agree": 2, "disagree": 0}, "on_each_pair's_order": {"agree": 1, "disagree": 0}, "mean_difference": -13.0, "mean_absolute_difference_as_percent_of_the_mean_size": 40.0, "mean_absolute_difference_in_changes_between_members_as_percent_of_their_mean_size": 18.5}}}]}